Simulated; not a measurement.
{"formula": "Dy2O3", "space_group": "Ia-3", "property": "point defect", "of": {"defect": "S on O's site"}, "method": {"name": "r²SCAN supercell at one k-point, searched from several starting structures in PBEsol, corrected for its size, and set against HSE06's band edges, with the energies of the states that are stable or nearly so from a larger supercell of 160 atoms", "program": "VASP 6.6.1, with our DFT code for the band edges and the permittivity, and pydefect 0.10.1 for the correction", "known_error": "This sort of defect wasn't checked systematically, but donors' levels deeper than 0.1 eV were 0.4 eV from measured ones on average, and anion vacancies' 0.6 eV; formation energies were 0.5 eV off for Schottky and Frenkel pairs, nearly all in halides, and a like calculation of neutral oxygen vacancies was 0.8 eV off; those tests had no larger supercell."}, "notes": ["Aligned by the mean electrostatic potential, HSE06's valence-band top lies 0.71 eV below r²SCAN's, and its conduction-band bottom 0.25 eV above r²SCAN's, whose gap is 4.52 eV with the supercell's settings. The 4f electrons of Dy are held in the core, so any band edge, level or trapping that they would bring is left out. Unless it is said below, a deep level stays put while those edges move, so its depth changes by that edge's shift.", "The remaining notes are on the crystal's structure and ground state.", "Dy is calculated as trivalent, with its 4f electrons held in the core, so their moment and levels are left out. Its PAW file is pslibrary's, regenerated with an added f projector that was set by agreement with VASP.", "The gap in r²SCAN is usually too narrow, but the 4f levels that are left out, above all Pr's and Tb's, can really lie inside a wide gap, and make the real one narrower still."], "caution": "Some of these results are doubtful; see the notes after them.", "values": {"host_band_gap_eV": 5.48, "stable_charges": [4, 2, 0, -1], "further_charges_may_be_stable": true, "transition_levels": [{"charges": "+4/+2", "above_valence_band_eV": 0.92, "below_conduction_band_eV": 4.57}, {"charges": "+2/0", "above_valence_band_eV": 1.65, "below_conduction_band_eV": 3.83}, {"charges": "0/-1", "above_valence_band_eV": 5.15, "below_conduction_band_eV": 0.33}], "formation_energy_with_fermi_level_at_valence_band_top_eV": {"+4": -2.89, "+3": -1.32, "+2": -1.05, "0": 2.25, "-1": 7.4}, "formation_energy_with_fermi_level_in_mid_gap_eV": 2.25, "growth_for_these_energies": {"favours_the_defect": "most", "chemical_potentials_from_elements_at_0_K_eV": {"S": -0.5, "O": -2.26}, "in_equilibrium_with": ["solid Dy₂O₂S from the Materials Project"]}, "unpaired_electrons": {"+4": 0, "+2": 0, "0": 0, "-1": 1}}, "structure": {"cell": {"a": 10.598}, "sites": [["Dy", "8a", 0, 0, 0], ["Dy", "24d", 0.2825, 0, 0.25], ["O", "48e", 0.0986, 0.141, 0.6295]], "relaxed_in": "r²SCAN", "starting_structure": "a calculated one from the Materials Project"}, "ground_state": {"method": "r²SCAN", "program": "our DFT code", "energy_above_hull_meV_per_atom": 0, "magnetic_order_without_4f_moments": "none"}, "notes_on_the_results": {"notes": ["Charges from +4 to −2 were calculated, in a supercell of 80 atoms whose images lie 10.6 Å apart. There, at one mean-value k-point, away from Γ, VASP relaxed 50 defect structures with PBEsol, and then, with r²SCAN, the best at each charge that the defect held. A relaxation stops, often at its first step in the second functional, once it is predicted to gain under 4 meV more in the first or 8 meV in the second, and that gain is counted. One that runs out of steps may have up to 50 meV left. The size correction (after Kumagai and Oba) uses a static permittivity of 12.8.", "With r²SCAN, VASP also relaxed the states that are stable or nearly so in a larger supercell, of 160 atoms whose images lie 15.0 Å apart, and corrected them likewise. That changed their energies by +0.17 eV at +4, +0.14 eV at +3, +0.03 eV at +2, −0.02 eV at +1, −0.04 eV at +1 with the hole trapped, −0.04 eV at 0, 0.00 eV at −1 and +0.07 eV at −2. The results include those changes, while the structures, the relaxation that follows a capture and any other state's energy are the first cell's. Counting from the valence-band top, the first cell alone gave (+4/+2) at 0.98 eV; (+2/0) at 1.68 eV; (0/−1) at 5.11 eV.", "The level (+4/+2) takes more than one electron at once (negative U), and there the charge +3 lies 0.65 eV higher. The level (+2/0) takes more than one electron at once, but there the charge +1 lies 0.06 eV higher with its hole self-trapped (and its self-interaction taken out), so near that a negative U isn't shown.", "At a charge of 0, it has 4 Dy at 2.47 to 2.73 Å and 2 O at 2.88 to 2.99 Å, where O had 4 Dy at 2.25 to 2.33 Å and 1 O at 2.92 Å, and lies 0.4 Å off the site. At a charge of −1, with one unpaired electron and 76% of the atoms' spin on four Dy, it has 4 Dy at 2.50 to 2.72 Å and 2 O at 2.92 to 2.99 Å, where O had 4 Dy at 2.25 to 2.33 Å and 2 O at 2.92 to 3.12 Å, and lies 0.4 Å off the site. At a charge of +2, it has 1 O at 1.72 Å, where O had 4 Dy at 2.25 to 2.33 Å, and lies 1.3 Å off the site. At a charge of +4, it has 2 O at 1.64 Å, where O had 4 Dy at 2.25 to 2.33 Å, and lies 2.2 Å off the site.", "The following capture's numbers are only for information, and aren't settled, since one of its two states is never stable. At a charge of +1 the defect can capture an electron from the conduction-band bottom, which frees 3.89 eV. The atoms then move, by 3.3 amu^½ Å in mass-weighted distance, and give 1.27 eV to phonons, so the emission peaks at 2.63 eV. Of that relaxation, 0.32 eV is the correction for the cell's size, mostly for the ions' polarisation beyond it. The motion and its forces are only those within the cell. By the forces that set off that motion, the phonons' mean energy is 49 meV, and so the Huang–Rhys factor is 26. That makes the band 0.59 eV wide at half its height in the cold, and 0.68 eV at 300 K. The two states' parabolas cross 1.4 eV up, which is the classical barrier to capture without light. Any error in HSE06's gap passes into these energies. This capture is at the level (+1/0), 1.59 eV above the valence-band top and 3.89 eV below the conduction-band bottom. That isn't among the levels above, since the state at a charge of +1 misses being stable by 0.06 eV where it comes nearest. In that state the hole traps itself. 35% of its orbital is on one O, with 32% on one S and 7% on one Dy nearby. The O's 4 bonds to Dy, of 2.24 to 2.31 Å, lengthen by between 0.03 and 0.11 Å.", "These numbers aren't settled, and are only for information. With the Fermi level at the valence-band top, the formation energy came out at 13.09 eV at a charge of −2.", "With the Fermi level at the valence-band top, the formation energy is 0.66 eV at a charge of +1. By these runs that charge is never stable.", "O₂ is taken as no richer than at 1000 K and 1 bar, and all else is at 0 K. With the Fermi level less than 0.72 eV above the valence-band top its energy is below zero, so it would form until it had pushed the Fermi level back.", "The size correction reaches 2.5 eV in the first supercell, so the energy at a charge of +4 is less sure. No charge more positive than +4 was calculated, though it may reach one, so a level may be missing, and the formation energy too high. At a charge of +4 it has moved so far that it is really an interstitial beside a vacancy. An electron that might trap itself beside it wasn't sought. Only the nearest neighbours are listed, so longer bonds may be left out. HSE06 often makes so wide a gap too narrow, by a few tenths of an eV or, in the widest, by over 2 eV, so levels may lie further from one edge or both than is given, and one just inside the true gap may be missed. The edges' error also passes into the formation energies of charged states, and of those with a shallow or localised carrier.", "The remaining notes are on the crystal's structure and ground state.", "Only estimates put some other structures of this formula higher, so one may still be lower. They rest partly on a stored DFT result in VASP's r²SCAN+rVV10, shifted by a fit to the scale of our DFT code's r²SCAN, and partly on a structure that a learned potential relaxed, and DFT didn't."]}, "run_times": {"this_property": ["Our DFT code, r²SCAN single point (40 atoms, 3×3×3 k-mesh): 10 s on 4 vCPUs (AMD EPYC).", "Our DFT code, HSE06 single point with band energies (40 atoms, 2×2×2 k-mesh, bands at 2 k-points): 2.6 min on 16 vCPUs (AMD EPYC).", "Our DFT code, r²SCAN single point with band energies (40 atoms, 32 k-points, bands at 4 k-points): 18 s on 4 vCPUs (AMD EPYC).", "Our DFT code, r²SCAN DFPT Γ-point phonons, permittivity and Born charges with their ground state (40 atoms, 3×3×3 k-mesh): 9.3 min on 16 vCPUs (AMD EPYC).", "pydefect, finite-size charge corrections, 67 runs: 2 to 4 s each on 4 vCPUs, summing to 2.6 min.", "Its runs, timed or not, include those on the perfect crystal, and any on an element, but not those behind its hull of competing phases."]}}